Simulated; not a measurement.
{"formula": "Ca2Au4Al3Sn", "space_group": "P-4m2", "property": "Mössbauer parameters", "of": {"nucleus": "197Au"}, "method": {"name": "r²SCAN", "program": "dft", "known_error": "Those of linear gold(I) were 11 to 38% too small, and those of square-planar gold(III) up to 1.9 mm/s off, most of all where the measured one is near zero."}, "notes": ["Spin–orbit coupling is left out, which can move the gradients at and beside Au and Sn. In our tests it moved some heavy elements' by next to nothing, and Bi's in Bi₂Se₃ by over half.", "Where the asymmetry is near 1, the signs and Vzz's axis say little.", "The line was fitted to shifts from −1.47 to +2.45 mm/s, so one outside that range may be further off."], "caution": "Some of these results are doubtful; see the notes after them.", "values": {"sites": {"Au1": {"isomer_shift_mm_per_s": null, "quadrupole_splitting_mm_per_s": 0.31, "Vzz_1e21_V_per_m2": 2.88, "asymmetry": 0, "Vzz_axis": "along c"}, "Au2": {"isomer_shift_mm_per_s": null, "quadrupole_splitting_mm_per_s": 0.47, "Vzz_1e21_V_per_m2": 4.4, "asymmetry": 0, "Vzz_axis": "along c"}, "Au3": {"isomer_shift_mm_per_s": null, "quadrupole_splitting_mm_per_s": -0.74, "Vzz_1e21_V_per_m2": -6.24, "asymmetry": 0.88, "Vzz_axis": "along c (towards a neighbouring Al)"}}}, "structure": {"cell": {"a": 4.393, "c": 10.874}, "sites": [["Ca", "2g", 0, 0.5, 0.2423], ["Au", "1a", 0, 0, 0], ["Au", "1b", 0.5, 0.5, 0], ["Au", "2g", 0, 0.5, 0.6497], ["Al", "1c", 0.5, 0.5, 0.5], ["Al", "2g", 0, 0.5, 0.878], ["Sn", "1d", 0, 0, 0.5]], "relaxed_in": "r²SCAN", "starting_structure": "a calculated one from the Alexandria database"}, "ground_state": {"method": "r²SCAN", "program": "dft", "energy_above_hull_meV_per_atom": 49, "magnetic_order": "none"}, "notes_on_the_results": {"notes": ["The parameters are for atoms at rest. Velocities are for the γ ray of 77.3 keV. The splitting has the sign of eQVzz, for the ground level's tabulated quadrupole moment Q of +547 mb (Stone, IAEA, INDC(NDS)-0833, 2021). A site's number counts its element's sites in the structure's order.", "At Au1 the isomer shift comes out as +4.56 mm/s.", "At Au1, a coarser mesh of k-points changes the quadrupole splitting by 0.02 mm/s.", "At Au2 the isomer shift comes out as +4.57 mm/s.", "At Au3 the isomer shift comes out as +4.82 mm/s.", "By Löwdin's projections in the DFT code, Au1's d orbitals hold 9.61 electrons, and dxy + dx²−y² − (dxz + dyz)/2 − dz² is 0.00, with z along the axis of Vzz; Au2's d orbitals hold 9.61 electrons, and dxy + dx²−y² − (dxz + dyz)/2 − dz² is −0.01, with z along the axis of Vzz; Au3's d orbitals hold 9.60 electrons, and dxy + dx²−y² − (dxz + dyz)/2 − dz² is +0.01, with z along the axis of Vzz. These counts move charge from anions to cations, so they compare only between sites with like neighbours, and to about 0.03 electron. A positive imbalance makes Vzz more positive, but uneven p orbitals, which aren't counted, often outweigh it.", "The isomer shift is against a source in Pt, from the density at the nucleus by a straight line that is fitted to the measured shifts of 12 sites. It misses those by nearly a fifth of their range, so the shift isn't given as a value."]}, "run_times": {"this_property": ["r²SCAN single point with electric field gradients (10 atoms, 1,960 k-points): 2.0 min on 4 vCPUs (Intel Xeon).", "r²SCAN single point with electric field gradients on a coarser k-mesh as a check (10 atoms, 968 k-points): 1.7 min on 4 vCPUs (Intel Xeon).", "r²SCAN single point (10 atoms, 432 k-points): 34 s on 4 vCPUs (AMD EPYC).", "Together these used 17 vCPU-minutes."]}}